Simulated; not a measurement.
{"formula": "SbSI", "space_group": "Pnma", "property": "the elastic constants, and the bulk, shear and Young's moduli", "method": {"name": "small strains, starting from the crystal as relaxed in r²SCAN+rVV10", "program": "our DFT code", "run_in": "r²SCAN+rVV10", "as_run": ["Our DFT code strained the relaxed crystal, in r²SCAN+rVV10."], "by_quantity": ["bulk modulus: r²SCAN+rVV10, Hill's mean"], "in_general": "The cell is strained slightly along each independent direction, its atoms are relaxed, and the elastic constants are read from the stresses, in the ground state's own method and magnetic order. The moduli are Hill's means for a dense polycrystal at 0 K. They say how a perfect crystal gives at first, and nothing of when it yields or breaks. Our DFT code, VASP or ABINIT gives the forces and stresses, and our own scripts fit the constants to them. Outside our DFT code they also relax the atoms, and they correct VASP's stress for its cutoff.", "caveats": ["The moduli of chains, molecules or separate atoms can depend strongly on how dispersion forces are treated. In our tests on seven such crystals, rVV10 multiplied r²SCAN's bulk modulus by 1.0 to 2.1, most in a noble gas and least in those with hydrogen bonds."]}, "notes": ["Our DFT code strained the relaxed crystal, in r²SCAN+rVV10.", "The moduli of chains, molecules or separate atoms can depend strongly on how dispersion forces are treated. In our tests on seven such crystals, rVV10 multiplied r²SCAN's bulk modulus by 1.0 to 2.1, most in a noble gas and least in those with hydrogen bonds."], "values": {"bulk_modulus_in_GPa": 21, "shear_modulus_in_GPa": 12, "Young's_modulus_in_GPa": 31}, "structure": {"cell": {"a": 8.633, "b": 4.087, "c": 10.227}, "sites": [["Sb", "4c", 0.1176, 0.25, 0.1238], ["S", "4c", 0.346, 0.25, 0.4548], ["I", "4c", 0.0088, 0.25, 0.6731]], "relaxed_in": "r²SCAN+rVV10", "starting_structure": "a measured one from the Crystallography Open Database"}, "notes_on_the_results": {"notes": ["Elastic constants in GPa (atoms relaxed under strains of about 1%, x along a and y in the plane of a and b): C₁₁ = 32.0, C₁₂ = 10.6, C₁₃ = 9.4, C₂₂ = 64.8, C₂₃ = 17.3, C₃₃ = 33.7, C₄₄ = 22.3, C₅₅ = 6.1, C₆₆ = 9.2.", "A polycrystal, by Hill's mean: bulk modulus 21.5 GPa, shear modulus 12.3 GPa, Young's modulus 30.9 GPa, Poisson's ratio 0.26."]}, "run_times": {"this_calculation": ["Our DFT code, r²SCAN+rVV10 relaxation in a fixed cell for the elastic constants, 7 runs (12 atoms, 60 k-points): from 45 s (3 steps) to 1.9 min (7 steps) on 16 vCPUs, summing to 9.0 min."]}}